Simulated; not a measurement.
{"formula": "CuClF2", "space_group": "P-1", "property": "refractive index and optical absorption", "method": {"name": "r²SCAN+rVV10 by independent particles, moved to HSE06's gap, without excitons, local fields, phonons or spin–orbit coupling", "program": "dft", "known_error": "We have no test on magnets, and in our tests on 54 other crystals with direct gaps over 1.2 eV, it missed the refractive index measured below the gap by 3% on average."}, "notes": ["The onsets share the error of HSE06's gap. In our tests on 44 magnetic insulators of 3d metals, HSE06 missed the measured gap, mostly an edge of absorption, by 0.7 eV on average, and was usually too wide.", "Coordinates of k are in the reciprocal axes of the conventional cell.", "The remaining notes are on the crystal's structure and ground state.", "Without a U, the gap in r²SCAN+rVV10 of a compound with moments on an open d shell can be several times too narrow.", "r²SCAN+rVV10 can choose the wrong magnetic order, or give one to a crystal that really has none."], "caution": "Some of these results are doubtful; see the notes after them.", "values": {"refractive_index_at_long_wavelengths": 1.62, "electronic_permittivity": 2.64, "refractive_index_at_589_nm": 1.65, "refractive_index_at_589_nm_by_polarisation": {"at 26° from c": 1.52, "at 36° from a": 1.6, "at 21° from b": 1.82}, "birefringence_at_long_wavelengths": 0.274, "birefringence_at_589_nm": 0.295, "abbe_number": 26, "onset_of_direct_absorption_at_1_per_μm_eV": 3.54, "onset_above_band_gap_eV": 0.53, "onset_of_direct_absorption_at_10_per_μm_eV": 3.9, "direct_absorption_at_589_nm_per_μm": 0, "efficiency_of_an_ideal_solar_cell_0.5_μm_thick_by_direct_absorption_percent": 2.3}, "structure": {"cell": {"a": 3.462, "b": 5.223, "c": 7.409, "alpha": 90.88, "beta": 100, "gamma": 100.01}, "sites": [["Cu", "2i", 0.2504, 0.2495, 0.4982], ["Cl", "2i", 0.1175, 0.189, 0.0107], ["F", "2i", 0.2512, 0.5631, 0.3712], ["F", "2i", 0.2534, 0.9375, 0.627]], "relaxed_in": "r²SCAN+rVV10", "starting_structure": "a calculated one from the Alexandria database"}, "ground_state": {"method": "r²SCAN+rVV10", "program": "dft", "energy_above_hull_meV_per_atom": 92, "magnetic_order": "ferromagnetic", "kind_of_order_is_decided_in_this_method": false}, "notes_on_the_results": {"notes": ["Every transition is moved up by 1.96 eV, which makes the least direct gap 3.01 eV, as in HSE06. That is also its band gap.", "The transition across r²SCAN+rVV10's least direct gap, at a point near k = (−0.02, 0.46, 0.46), is forbidden or nearly so: its Kane energy 2|p|²/m is under 0.01 eV. No transition at that point up to 3.0 eV higher has a mean Kane energy of 1 eV.", "Direct absorption that is under 1 per μm, but can still matter in a thick piece, begins at the least direct gap of 3.01 eV.", "Some polarisation reaches 1 per μm at 3.06 eV, but from 3.08 to 3.23 eV none does, and only at 3.61 eV do they all. The first polarisation lies at 38° from b and the last at 8° from a, 39° apart. In between, the strongest absorption falls back to 0.80 per μm, at 3.49 eV.", "Up to 10 eV, the mean ε₂, smoothed by 0.1 eV, has peaks of 0.76 at 3.9 eV, 0.67 at 5.9 eV, 1.2 at 6.8 eV and 1.3 at 8.7 eV.", "Sunlight (AM1.5G) offers 1.8 mA/cm² above the band gap of 3.01 eV, of which a film 500 nm thick on a mirror, with no reflection at its front, absorbs 0.9. With only the radiative loss of a perfect absorber with that gap, a film's efficiency would be 2.3%. That is as uncertain as the absorption near the edge.", "The shift exceeds the gap that it corrects, so the strength of the absorption near the edge is uncertain. Where that absorption is strong, the index is uncertain too, even at long wavelengths. In a magnet one shift for all transitions is crude, and those within an ion's own shell, which colour many such crystals, are missing. Local fields would lower the index and the absorption most for light polarised perpendicular to its layers. In our tests on four layered semiconductors, that index less the one within the layers was 0.2 to 0.6 too high, so a large birefringence may be half the real one, and a small one many times too small or of the wrong sign.", "A weaker band lies below the main absorption, and the onset at 1 per μm may be either's.", "The remaining notes are on the crystal's structure and ground state.", "The crystal's relaxation began in space group P1 with 8 atoms in the primitive cell, and ended within 0.03 Å of the higher symmetry of space group P-1.", "The magnetic order is undecided, since the lowest states are too close to rank with confidence.", "The gap depends on the order: in r²SCAN+rVV10 and on the same k-points, another state, with opposed spins and no net moment, has a gap that is 0.06 eV wider."]}, "run_times": {"this_property": ["HSE06 single point with band energies (8 atoms, 72 k-points, bands at 10 k-points, spin-polarised): 51 s on 16 vCPUs (Intel Xeon).", "r²SCAN+rVV10 single point with independent-particle optics (8 atoms, 352 k-points, 69 bands, k·p interpolation between the k-points, spin-polarised): 93 s on 16 vCPUs (Intel Xeon).", "r²SCAN+rVV10 single point with independent-particle optics (8 atoms, 352 k-points, 1 k-point for the optics, 12 empty bands, spin-polarised): 95 s on 16 vCPUs (Intel Xeon).", "Together these used 64 vCPU-minutes."]}}